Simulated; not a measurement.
{"formula": "Y8NiSe3S4", "space_group": "R-3m", "property": "electric field gradients and quadrupole couplings", "method": {"name": "r²SCAN", "program": "dft", "known_error": "In our tests on 74 crystals, 83 quadrupole couplings of various elements lay typically 10% from the measured ones, and within 25% four times in five, though small ones can be far off."}, "notes": ["The gradients are for atoms at rest. Vzz is the tensor's principal value of largest size. A coupling is the size of eQVzz/h, for the isotope's tabulated quadrupole moment Q (Stone, IAEA, INDC(NDS)-0833, 2021). A site's number counts its element's sites in the structure's order."], "caution": "Some of these results are doubtful; see the notes after them.", "structure": {"cell": {"a": 8.005, "c": 19.473}, "sites": [["Y", "6c", 0, 0, 0.2442], ["Y", "18h", 0.1562, 0.8438, 0.0823], ["Ni", "3a", 0, 0, 0], ["Se", "9e", 0.5, 0, 0], ["S", "3b", 0, 0, 0.5], ["S", "9d", 0.5, 0, 0.5]], "relaxed_in": "r²SCAN", "starting_structure": "a calculated one from the Alexandria database"}, "values": {"sites": {"Y1": {"Vzz_1e21_V_per_m2": null}, "Y2": {"Vzz_1e21_V_per_m2": -2.99, "asymmetry": 0.02}, "Ni": {"Vzz_1e21_V_per_m2": null}, "Se": {"Vzz_1e21_V_per_m2": 3.56, "asymmetry": 0.65}, "S1": {"Vzz_1e21_V_per_m2": -1.11, "asymmetry": 0.0, "Vzz_axis": "along c", "isotope": "33S", "quadrupole_coupling_size_MHz": 1.86, "highest_NQR_line_MHz": 0.931}, "S2": {"Vzz_1e21_V_per_m2": -1.53, "asymmetry": 0.66, "Vzz_axis": "at 85° to its shortest bond (to Y)", "isotope": "33S", "quadrupole_coupling_size_MHz": 2.57, "highest_NQR_line_MHz": 1.38}}}, "ground_state": {"method": "r²SCAN", "program": "dft", "energy_above_hull_meV_per_atom": 23, "magnetic_order": "none"}, "notes_on_the_results": {"notes": ["In 10²¹ V/m², Vzz comes out as −0.06 (asymmetry 0.00) at Y1 and +0.39 (asymmetry 0.00) at Ni. That isn't given as a value, since it changes much with the k-points.", "By Löwdin's projections, S1's p orbital along the axis of Vzz holds 1.62 electrons, and the two across it 1.60 each on average; S2's p orbital along the axis of Vzz holds 1.58 electrons, and the two across it 1.58 each on average. These counts move charge from anions to cations, so they compare only between sites with like neighbours, and to about 0.03 electron. In our tests an imbalance of under 0.2 electron followed the gradient poorly.", "At Y2 and Se, a coarser mesh of k-points may change the gradient by up to a quarter, or by 0.04 × 10²¹ V/m² where it is small."]}, "run_times": {"this_property": ["r²SCAN single point with electric field gradients, 2 runs (16 atoms): 13 s (7×7×7 k-mesh) and 17 s (8×8×8 k-mesh) on 16 vCPUs (AMD EPYC).", "r²SCAN single point (16 atoms, 676 k-points): 29 s on 16 vCPUs (AMD EPYC).", "Together these used 16 vCPU-minutes."]}}